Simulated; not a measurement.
{"step": "CNH* → CN* + H*", "face": "NiAl(110)", "about": "Part of a network of reactions for the thermal atomic layer deposition of NiAl on itself. The slab was cut from the crystal at rev-vdW-DF2's lattice (a = 2.881 Å), and is 6.2 Å thick, with its lowest 50% of atoms held and Al and Ni outermost. In rev-vdW-DF2 it had the lowest surface energy of 8 endings of 5 low-index faces that aren't polar, each in its smallest cell, at chemical potentials midway between those of the film's equilibria with its two neighbouring solids. In rev-vdW-DF2's tests of this slab with Cl, CO and an adatom, a finer k-mesh than the energies' moved an energy of adsorption by up to 0.02 eV (1.2%), a wider cell (where the site was the same) by 0.01 eV (1.1%), and more held layers by 0.04 eV (2.9%), where the percentages are of those energies' mean size.", "method": "Plane-wave PAW DFT in our DFT code. rev-vdW-DF2 made the structures and vibrations, from starts that learned potentials proposed, and r²SCAN+rVV10, optB88-vdW and RPBE are single points on those structures. optB88-vdW is close kin to rev-vdW-DF2, so their agreement shows little, and RPBE has no dispersion, so it binds large fragments too weakly. A star marks what is adsorbed. Each fragment is alone in its cell on a clean face, where a film that grows is crowded and rough. Energies are electronic, with no zero-point energy unless they say so. The slab is Al32Ni32, with its lowest 32 atoms held, in a cell of 0.94 nm² by 22.5 Å, with a dipole correction. Its k-mesh is 2×2 shifted for structures and 3×3 for energies, which are extrapolated from a Gaussian smearing of 0.2 eV. Each energy had a search for lower electronic states. rev-vdW-DF2's also tested for a magnet, and the other methods have spin only where it found one. Wavenumbers are with the slab held still, so by the reduced mass the stretch of a bond to one of its atoms is too low, by up to about half where that atom is much the lighter. Reactants and products are each at their lowest found, and apart, from runs that aren't among those timed here. Atoms count as bonded within 1.22 times the sum of their covalent radii plus 0.1 Å, and hollows of different stacking aren't told apart.", "search": "The learned potential PET-MAD began 18 scans and 40 guesses with the bonds half made, and refined the lowest, which it also tried at 24 other places. Another learned potential climbed from 32 copies of the lowest tops. DFT tried 2 of the lowest paths, and a lower one may exist. Moves between sites and conformers are taken to be faster than the step. One calculator jumped between all these structures, which is the likely cause of any warning on its trajectory's energy.", "known_errors": ["Against 15 barriers of small molecules on Ru, Rh, Ir and NiAl, derived from measurements (three are those of functionals that match molecular beams, one of them RPBE), the mean absolute error was 0.41 eV (46% of the mean size) in rev-vdW-DF2, 0.50 (55%) in r²SCAN+rVV10, 0.35 (39%) in optB88-vdW and 0.16 (18%) in RPBE. On average rev-vdW-DF2 put the 7 from the gas 0.56 eV (77%) too low, the 5 splittings on the surface 0.29 eV (31%) too low and the 3 recombinations 0.28 eV (22%) too high. In rev-vdW-DF2, 29 differences between them of over 0.2 eV (0.87 on average) were 58% off, and 86% had the right sign. So rev-vdW-DF2 missed our pass mark (0.2 eV and 25%, with differences under 50% off and 85% right in sign). RPBE met it. Trends between faces are barely tested. No measured case had a halogen, a precursor or a large ligand, or was on Mo or a silicide.", "A random 162 steps were searched again on PET-MAD alone, about three times as hard and from another seed. In rev-vdW-DF2 its top was over 0.1 eV lower (about 14% of a typical barrier) in 24, and that much higher in 11. Only 10 of the lower ones were converged saddles that lead to the products, and those were at most 0.5 eV lower.", "As a test of the program alone, VASP made r²SCAN+rVV10 single points on the same structures for 1099 steps of smaller fragments without spin. Its barriers differed from our DFT code's by a mean 0.004 eV (0.6% of their mean size), and by at most 0.03."], "outcome": "The top is a saddle that was converged on DFT's forces, with a negative curvature along its mode. DFT relaxations from its two sides gave the structures before and after it. Those could stop at 0.05 eV/Å, so either may be a shelf and no true minimum.", "top_above_the_reactants_eV": {"rev-vdW-DF2": 0.93, "r²SCAN+rVV10": 0.95, "optB88-vdW": 0.96, "RPBE": 0.91, "range": "0.05 eV, 5% of their mean size (0.03 eV without RPBE)"}, "reaction_energy_eV": {"rev-vdW-DF2": -0.06, "r²SCAN+rVV10": -0.19, "optB88-vdW": -0.07, "RPBE": -0.08, "range": "0.13 eV, of values near zero (0.13 eV without RPBE)", "signs": "agree"}, "rates": {"about": "By transition-state theory, at kT/h over the highest in free energy of the top and the two sides, with no tunnelling, diffusion or count of equivalent paths. Where two fragments meet, a constant is per site, and is to be multiplied by both coverages. The adsorbate's atoms vibrate harmonically on a rigid slab, with imaginary modes and those under 50 cm⁻¹ raised to that, which understates the entropy of what is loosely bound.", "°C": [200, 300, 400], "forward": {"rev-vdW-DF2_zero_point_change_to_the_top_eV": -0.17, "rev-vdW-DF2_prefactor_over_the_top_at_300_°C_per_s": "1.2e+13", "log10_rate_constant_per_s": {"rev-vdW-DF2": [4.9, 6.4, 7.5], "r²SCAN+rVV10": [4.8, 6.3, 7.3], "optB88-vdW": [4.7, 6.2, 7.3], "RPBE": [5.1, 6.6, 7.6], "range": [0.4, 0.4, 0.3], "range_without_RPBE": [0.2, 0.2, 0.2]}}, "backward": {"rev-vdW-DF2_zero_point_change_to_the_top_eV": -0.02, "rev-vdW-DF2_prefactor_over_the_top_at_300_°C_per_s": "4.8e+12", "log10_rate_constant_per_s": {"rev-vdW-DF2": [2.3, 4.1, 5.4], "r²SCAN+rVV10": [0.7, 2.8, 4.3], "optB88-vdW": [2.0, 3.9, 5.2], "RPBE": [2.3, 4.1, 5.4], "range": [1.6, 1.3, 1.1], "range_without_RPBE": [1.6, 1.3, 1.1]}}}, "in_rev-vdW-DF2": {"apart": {"CNH*": "C to 2 Al and 2 Ni; N to 1 Al and 1 Ni", "CN*": "C to 1 Al and 2 Ni; N to 1 Al and 2 Ni", "H*": "H to 1 Al and 2 Ni"}, "along_the_path": {"before": {"eV_against_the_top_on_the_structures_mesh": -0.94, "parting_N2–H3_Å": 1.02, "bonded": "C to 2 Al and 2 Ni; N to 1 Al and 1 Ni"}, "top": {"eV_against_the_top_on_the_structures_mesh": 0.0, "parting_N2–H3_Å": 1.49, "bonded": "C to 2 Al and 2 Ni; N to 1 Al and 1 Ni; H to 1 Ni"}, "after": {"eV_against_the_top_on_the_structures_mesh": -1.02, "parting_N2–H3_Å": 3.05, "bonded": "C to 1 Al and 2 Ni; N to 1 Al and 2 Ni; H to 1 Al and 2 Ni"}}, "at_the_top": {"bonds_to_the_slab_Å": {"C1–Ni(s)": [1.9, 2.08], "C1–Al(s)": [2.04, 2.46], "N2–Al(s)": [1.99], "N2–Ni(s)": [2.13], "H3–Ni(s)": [1.59]}, "own_bonds_Å": {"C1–N2": 1.29}, "bader_charge_e": -1.52, "bader_charges_e": {"C1": -0.22, "N2": -1.29, "H3": -0.01}, "work_function_eV": {"clean": 4.89, "with_it": 4.91}, "d_band_centre_of_the_bonded_atoms_when_clean_eV": -1.53, "largest_move_of_a_slab_atom_Å": 0.36, "wavenumbers_cm-1": "1158i 273 315 327 396 447 669 1372 1540", "structure_Å": "C1 0.00 0.00 0.84; N2 -0.46 1.05 1.43; H3 0.46 2.21 1.33; Al(s) -1.88 1.39 0.07; Al(s) 1.58 -1.02 0.04; Ni(s) 0.95 1.61 -0.06; Ni(s) -1.09 -1.23 -0.11"}}, "run_times": ["a search for a fragment's poses with the learned potential PET-MAD (67 atoms): 118 s on 16 vCPUs (AMD EPYC).", "a search for a step's saddles with the learned potential PET-MAD (67 atoms): 636 s on 16 vCPUs (AMD EPYC).", "rev-vdW-DF2 search for a saddle and its ends in our DFT code, with the learned potential PET-MAD choosing the steps (67 atoms): 436 s on 16 vCPUs (AMD EPYC).", "rev-vdW-DF2 relaxation of a slab in our DFT code (64 atoms): 23 s on 16 vCPUs (AMD EPYC).", "rev-vdW-DF2 single point on a slab in our DFT code, with a search for lower electronic states, 3 runs (64 to 67 atoms): 11 to 217 s each on 16 vCPUs (AMD EPYC).", "r²SCAN+rVV10 single point on a slab in our DFT code, with a search for lower electronic states, 2 runs (64 to 67 atoms): 71 to 125 s each on 16 vCPUs (AMD EPYC).", "optB88-vdW single point on a slab in our DFT code, with a search for lower electronic states, 2 runs (64 to 67 atoms): 18 to 32 s each on 16 vCPUs (AMD EPYC).", "RPBE single point on a slab in our DFT code, with a search for lower electronic states, 2 runs (64 to 67 atoms): 17 to 35 s each on 16 vCPUs (AMD EPYC).", "searches for saddles and their ends with a learned potential, and not DFT (67 atoms): 6 s on one shared H100.", "rev-vdW-DF2 force constants of an adsorbate by finite differences in our DFT code (67 atoms): 147 s on 16 vCPUs (AMD EPYC)."]}